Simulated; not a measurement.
{"formula": "RbNa3Li12Si4O16", "space_group": "I4/m", "property": "Bader charges", "method": {"name": "r²SCAN, with Bader's analysis of the density", "program": "our DFT code", "known_error": "In our tests on over 100 crystals, our DFT code's and VASP's mean charges of an element differed by 0.01 e in the median, and by about 0.3 e at most, in perchlorates, where our DFT code's match a calculation with all the electrons."}, "notes": ["A Bader charge is not an oxidation state: in a salt it's usually smaller, and in an alloy it also counts how the atoms share the space.", "Our own script averages the atoms' charges, and gives any maximum of the density on a bond between two like atoms of a non-metal or metalloid to those atoms.", "The remaining notes are on the crystal's structure and ground state.", "The gap in r²SCAN is typically 20 to 30% too narrow, by our tests."], "structure": {"cell": {"a": 10.843, "c": 6.285}, "sites": [["Rb", "2a", 0, 0, 0], ["Na", "2b", 0, 0, 0.5], ["Na", "4d", 0, 0.5, 0.25], ["Li", "8h", 0.0733, 0.2851, 0], ["Li", "16i", 0.1071, 0.7658, 0.256], ["Si", "8h", 0.2197, 0.5748, 0], ["O", "8h", 0.1067, 0.6739, 0], ["O", "8h", 0.161, 0.4347, 0], ["O", "16i", 0.084, 0.1964, 0.2837]], "relaxed_in": "r²SCAN", "starting_structure": "a calculated one from the Materials Project"}, "values": {"mean_charges_e": {"Rb": 0.84, "Na": 0.88, "Li": 0.89, "Si": 3.29, "O": -1.71}, "mean_basin_volumes_Å3": {"Rb": 22.6, "Na": 8.2, "Li": 3.0, "Si": 2.8, "O": 17.2}}, "ground_state": {"method": "r²SCAN", "program": "our DFT code", "energy_above_hull_meV_per_atom": 0, "magnetic_order": "none"}, "run_times": {"this_property": ["Our DFT code, r²SCAN single point with Bader charges (36 atoms, 96 k-points): 11 s on 16 vCPUs (AMD EPYC)."]}}